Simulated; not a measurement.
{"formula": "BaP4Te2", "space_group": "Pnma", "property": "point defect", "of": {"defect": "Se on P's site", "site": ["P", "4c", 0.0967, 0.25, 0.6659]}, "method": {"name": "DD-RSH-CAM supercell at one k-point, with the atoms held where r²SCAN+rVV10 left them after a search in PBEsol, and corrected for its size", "program": "VASP 6.6.1, with our DFT code for the band gap and the permittivities, and pydefect 0.10.1 for the correction", "known_error": "Seventeen donors' levels were 0.19 eV from measured ones on average, but the six deeper than 0.1 eV were 0.4 off and the worst 1.7."}, "notes": ["Charges from +1 to −1 were calculated, in a supercell of 56 atoms whose images lie 9.6 Å apart. There, at one mean-value k-point, away from Γ, VASP relaxed 13 defect structures with PBEsol, and then, with r²SCAN+rVV10, the best at each charge that the defect held. A relaxation stops, often at its first step in the second functional, once it is predicted to gain under 4 meV more in the first or 8 meV in the second, and that gain is counted. One that runs out of steps may have up to 50 meV left. The size correction (after Kumagai and Oba) uses a static permittivity of 12.2 to 19.5 by axis. Of three sites it is on the one that is lowest at a charge of +1, by 0.39 and 0.46 eV in PBEsol. Its other charges were started only there, and on another site its levels may differ.", "Only the nearest neighbours are listed, so longer bonds may be left out.", "The remaining notes are on the crystal's structure and ground state.", "The gap in r²SCAN+rVV10 is typically 20 to 30% too narrow, by our tests."], "values": {"host_band_gap_eV": 1.72, "stable_charges": [1, -1], "transition_levels": [{"charges": "+1/-1", "above_valence_band_eV": 1.06, "below_conduction_band_eV": 0.66}]}, "structure": {"cell": {"a": 16.564, "b": 6.498, "c": 7.095}, "sites": [["Ba", "4c", 0.1621, 0.25, 0.1003], ["P", "4c", 0.0967, 0.25, 0.6659], ["P", "4c", 0.3785, 0.25, 0.1206], ["P", "8d", 0.0651, 0.0063, 0.4619], ["Te", "4c", 0.2473, 0.25, 0.5952], ["Te", "4c", 0.4373, 0.25, 0.4404]], "relaxed_in": "r²SCAN+rVV10", "starting_structure": "a measured one from the Crystallography Open Database"}, "ground_state": {"method": "r²SCAN+rVV10", "program": "our DFT code", "energy_above_hull_meV_per_atom": 0, "magnetic_order": "none"}, "notes_on_the_results": {"notes": ["VASP then ran DD-RSH-CAM on three of the defect's structures and on the perfect cell, with the atoms held. Those are the states that were stable in r²SCAN or might become so, and the hybrid hasn't tested any other charge. The valence-band top is the perfect cell's highest level, moved by r²SCAN's step from its k-point to the true top, and the gap of 1.7 eV is DD-RSH-CAM's by our DFT code. These values leave out spin–orbit coupling, which narrows the ground state's gap by 0.04 eV. DD-RSH-CAM's share of exact exchange falls from 100% at short range to 10% at long range, which is the inverse of the crystal's electronic permittivity, and is half way between at 0.4 Å.", "As the Fermi level rises through the gap, the defect's charge goes from +1 to −1. (+1/−1) lies 1.06 eV above the valence-band top and 0.66 eV below the conduction-band bottom. It takes more than one electron at once (negative U), and there the charge 0 lies 0.11 eV higher.", "Counting from the valence-band top, the study from r²SCAN+rVV10's energies, in HSE06's gap of 1.7 eV, has (+1/−1) at 0.98 eV. That puts (+1/−1) 0.73 eV below HSE06's conduction-band bottom.", "At a charge of +1, it has 2 P at 2.31 Å, where P had 2 P at 2.21 Å and 1 Te at 2.54 Å (of which 1 Te is now 3.04 Å away). At a charge of −1, it has 1 P at 2.24 Å, where P had 2 P at 2.21 Å and 1 Te at 2.54 Å (of which 1 P is now 3.20 Å away and 1 Te is now 2.78 Å away), and lies 0.3 Å off the site, and one P atom has moved 0.8 Å away from the defect's site."]}, "run_times": {"this_property": ["Our DFT code, r²SCAN DFPT permittivity and Born charges with their ground state (28 atoms, 32 k-points, further k-points of its own for the field's response): 3.5 min on 16 vCPUs (AMD EPYC).", "Our DFT code, RPA@r²SCAN dielectric matrix at one q-point with its ground state (28 atoms, 2 k-points, 3,186 empty bands, 100 eV screening cutoff): 6.7 min on 16 vCPUs (Intel Xeon).", "Our DFT code, DD-RSH-CAM single point (28 atoms, 18 k-points): 5.4 min on 32 vCPUs (Intel Xeon).", "Our DFT code, DD-RSH-CAM's screened stand-in single point with band energies (28 atoms, 18 k-points, bands at 3 k-points): 6.2 min on 32 vCPUs (Intel Xeon).", "Our DFT code, r²SCAN single point (28 atoms, 18 k-points): 19 s on 4 vCPUs (AMD EPYC).", "Our DFT code, r²SCAN single point (28 atoms, 60 k-points): 16 s on 16 vCPUs (AMD EPYC).", "Our DFT code, r²SCAN single point with band energies, 3 runs (28 atoms, 18 k-points): from 12 s (bands at 11 k-points) to 20 s (bands at 37 k-points) on 16 vCPUs, summing to 47 s.", "Our DFT code, HSE06 single point with band energies (28 atoms, 18 k-points, bands at 3 k-points): 4.2 min on 32 vCPUs (Intel Xeon).", "Our DFT code, r²SCAN single point with band energies (28 atoms, 24 k-points, bands at 4 k-points): 15 s on 16 vCPUs (Intel Xeon).", "Our DFT code, r²SCAN DFPT Γ-point phonons, permittivity and Born charges with their ground state (28 atoms, 32 k-points, further k-points of its own for the field's response): 5.5 min on 16 vCPUs (Intel Xeon).", "pydefect, finite-size charge corrections, 14 runs: 2 to 3 s each on 4 vCPUs (AMD EPYC), summing to 34 s.", "Its runs, timed or not, include those on the perfect crystal, and the semilocal search for the defect's structures."]}}